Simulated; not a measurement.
{"formula": "La2MoO6", "space_group": "P2_1/c", "property": "barrier to an ion's migration", "of": {"ion": "La", "charge": 3, "mechanism": "interstitial", "path": "the easiest that leads in all three directions"}, "method": {"name": "r²SCAN in a supercell, on paths from nudged elastic bands in the learned potential PET-MAD", "program": "The DFT code, with UPET 0.3.1 and ASE 3.30 for the paths", "known_error": "For insulators' own interstitials we have compared only four barriers with measurements, and plain r²SCAN was 0.2 to 0.4 eV too low for F in three fluorites, and 0.06 for Ag in AgBr; the highest of those barriers is about 1.0 eV."}, "notes": ["The barrier is the least energy, above the lowest form of one isolated interstitial, at which the hops that were found join into one network in three directions. The energy to make the interstitial, its binding to other defects, and zero-point motion are left out.", "The potential's own figures, the hops' lengths and the size corrections come from structures that the learned potential PET-MAD relaxed and DFT didn't. The potential was trained on r²SCAN, and has no notion of charge.", "Each energy has its own size correction, for the strain between the defect and its periodic copies, which the potential finds in a cell of 288 atoms. By a sum over point charges, the charge's interaction with its copies makes the barrier too high by about 0.8 eV divided by the static permittivity, which wasn't calculated.", "The search follows a limited number of forms and hops, and can miss a lower path.", "Fixed settings of the search for hops, unless a run says otherwise: BFGS relaxes the defect's forms to 0.015 eV/Å or for 150 steps, whichever comes first. Each hop is first relaxed halfway along, in up to 5 of the roomiest ways past the atoms in between. Only hops that may bear on a barrier, and a few more, get a band, by one of those ways. Another way gets one only if its middle lies below that band's top, so a lower way can be missed. A band starts with 5 to 9 images between its ends, and has springs of 1 eV/Å² and the improved tangent. FIRE moves it to 0.3 eV/Å or for 25 steps, and then, with its top image climbing and looser limits for the others, to 0.04 eV/Å or for 80 steps. A band that passes a resting place is split there. A top image that hasn't settled is then moved on its own, by BFGS. A hop is given up if its ends relax to other places, if over 0.12 eV/Å is left on its top image, or if an atom jumps over 2.2 Å between images. In a larger cell BFGS relaxes each form and saddle to 0.01 eV/Å or for 110 steps, with a saddle kept from moving along its unstable mode, or along its band if none is found. It counts as lost there if its fastest atom's distance to one of its 4 nearest neighbours changes by over 0.3 Å. Any band still running 120 minutes into the search is stopped, and so is any relaxation at 180 minutes.", "Fixed settings of the denser bands in PET-MAD: up to 12 hops that still have no saddle, and may decide the easiest path or the barrier that was asked for, get such bands from two starts, and keep the lower. Those have 7 to 35 images between their ends, whatever number the run has set, and springs of 5 eV/Å². FIRE moves them whole for up to 250 steps, and only then do their top images climb, by BFGS. They are given up 220 minutes into the search, and in this potential the search's other two limits on time are 180 minutes longer than usual.", "Fixed settings of DFT's correction of a hop: it takes up to 10 quasi-Newton steps, which start from the potential's force constants and move no atom over 0.2 Å. They end once the next is predicted to change the energy by under 0.02 eV, or 0.06 after the last that is allowed, and that change is added. A saddle whose first forces reach 0.15 eV/Å (rms) is also tested by a step off it, if any step is left.", "The remaining notes are on the crystal's structure and ground state.", "The gap in r²SCAN is typically 20 to 30% too narrow, by our tests."], "caution": "Some of these results are doubtful; see the notes after them.", "structure": {"cell": {"a": 5.565, "b": 6.258, "c": 9.153, "beta": 122.11}, "sites": [["La", "4e", 0.2842, 0.0862, 0.7507], ["Mo", "2a", 0, 0, 0], ["O", "4e", 0.094, 0.059, 0.2286], ["O", "4e", 0.2082, 0.7357, 0.0747], ["O", "4e", 0.3372, 0.1481, 0.0482]], "relaxed_in": "r²SCAN", "starting_structure": "a calculated one from the Materials Project"}, "values": {"barrier_in_all_three_directions_eV": 1.62, "hops_calculated_in_DFT": [{"between": "two like interstitial sites", "atoms_move_in_step": false, "atoms_move_by_Å": [3.24, 3.08], "saddle_above_the_lowest_form_eV": 1.41}, {"between": "two like interstitial sites", "atoms_move_in_step": false, "atoms_move_by_Å": [3.51, 3.24], "saddle_above_the_lowest_form_eV": 1.62}, {"between": "two like interstitial sites", "atoms_move_in_step": false, "atoms_move_by_Å": [3.51, 3.08], "saddle_above_the_lowest_form_eV": 1.83}], "neighbours_of_the_ion_that_moves_fastest_at_the_saddle": {"at_the_limiting_saddle": "4 O at 2.21 to 2.43 Å", "nearest_other_atom_there": "O at 3.09 Å", "nearest_O_there_had_they_not_moved": "1.74 to 3.09 Å"}, "size_correction_in_the_barrier_eV": -0.04, "by_the_learned_potential_alone": {"barrier_in_all_three_directions_eV": 1.63, "energies_along_the_limiting_hop_without_size_correction_eV": [0.0, 0.16, 0.77, 1.42, 1.19, 1.01, 1.23, 1.67, 1.06, 0.15, 0.0]}}, "ground_state": {"method": "r²SCAN", "program": "dft", "energy_above_hull_meV_per_atom": 92, "magnetic_order": "none"}, "notes_on_the_results": {"notes": ["The supercell has 72 atoms and repeats every 11.1 Å, with the crystal's lattice held. The interstitial is made by adding La³⁺, against a uniform background charge, so no polaron goes with it. A real interstitial may take a lower charge than that.", "As the potential relaxes it, without DFT, the interstitial is at (0.54, 0.47, 0.03), with 6 O at 2.31 to 2.50 Å, 2 more O at 2.99 to 3.19 Å and 7 La at 3.44 to 3.97 Å.", "As the potential relaxes it, the interstitial has equivalent places 0.6 Å apart, which the search counts as one. No saddle was sought for the step between them, so if the path needs that step, the barrier may be higher.", "In the potential, and before any correction for the cell's size, the limiting hop has a resting place on the way, 0.66 eV below the saddle.", "On the potential's interstitial and saddle, r²SCAN found forces of 0.40 eV/Å (rms). Relaxing them in r²SCAN moved atoms by up to 0.18 Å. That took 2 steps for the interstitial and 3 steps for the saddle.", "Of 10 candidate hops, the potential has a finished band for each. With no correction for the cell's size, it has the limiting hop's top at 1.67 eV. The lowest hops that this calculation left to the potential are one in which 2 atoms move, but not in step, by 3.90 and 3.08 Å, with its top at 1.94 eV; one in which 2 atoms move, but not in step, by 3.90 and 3.51 Å, at 2.39 eV; one in which 2 atoms move, but not in step, by 3.90 and 3.24 Å, at 2.40 eV.", "The easiest path, which crosses the crystal in the bc plane, takes 1.41 eV, by a calculation that rests partly on structures which only the potential relaxed.", "In the supercell the potential has 1.32 eV for the saddle that limits its own easiest path, and on the same structures, with no atom moved, a second potential, PET-OMat, has 1.25 eV.", "The remaining notes are on the crystal's structure and ground state.", "The crystal lies 92 meV per atom above another structure of this formula, one from the Materials Project in space group I4_1/acd."]}, "run_times": {"this_property": ["The learned potential PET-MAD, relaxations and nudged elastic bands for an interstitial's hops, then single points of the smaller cell in PET-OMat (73 atoms, at least 10 paths, minima and saddles relaxed again with 289 atoms): 3.4 h on 16 vCPUs (AMD EPYC).", "The learned potential PET-MAD, finite-difference Hessian to precondition DFT's steps, 4 runs (73 atoms): 65 to 95 s each on 4 vCPUs (AMD EPYC), summing to 5.1 min.", "r²SCAN single point, 18 runs (73 atoms, 1 k-point, charged cell): 14 to 49 s each on 4 vCPUs, summing to 8.4 min.", "Together these used 55 vCPU-hours."]}}